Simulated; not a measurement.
{"formula": "MnRh4Zn3", "space_group": "Pmmm", "property": "Bader charges", "method": {"name": "r²SCAN, with Bader's analysis of the density", "program": "our DFT code", "known_error": "In our tests on over 100 crystals, our DFT code's and VASP's mean charges of an element differed by 0.01 e in the median, and by about 0.3 e at most, in perchlorates, where our DFT code's match a calculation with all the electrons."}, "notes": ["Sites are numbered by element in the order of the structure's list, and are given only where an element's atoms differ by 0.05 e or more.", "A Bader charge is not an oxidation state: in a salt it's usually smaller, and in an alloy it also counts how the atoms share the space.", "Our own script averages the atoms' charges, and gives any maximum of the density on a bond between two like atoms of a non-metal or metalloid to those atoms.", "Electrons between the atoms, as in an electride, count as an atom's unless the density has a maximum there.", "The remaining notes are on the crystal's structure and ground state.", "r²SCAN can give a metal moments that are too large, or that the real one lacks, and can choose the wrong order."], "structure": {"cell": {"a": 3.019, "b": 4.215, "c": 8.422}, "sites": [["Mn", "1a", 0, 0, 0], ["Rh", "1f", 0.5, 0.5, 0], ["Rh", "1h", 0.5, 0.5, 0.5], ["Rh", "2s", 0.5, 0, 0.2482], ["Zn", "1c", 0, 0, 0.5], ["Zn", "2r", 0, 0.5, 0.2504]], "relaxed_in": "r²SCAN", "starting_structure": "a calculated one from the Alexandria database"}, "values": {"mean_charges_e": {"Mn": 0.86, "Rh": -0.55, "Zn": 0.45}, "charges_of_unlike_sites_e": {"Rh1": -0.61, "Rh2": -0.48, "Rh3": -0.55}, "mean_basin_volumes_Å3": {"Mn": 9.9, "Rh": 16.4, "Zn": 10.5}}, "ground_state": {"method": "r²SCAN", "program": "our DFT code", "energy_above_hull_meV_per_atom": 7, "magnetic_order": "ferromagnetic"}, "run_times": {"this_property": ["Our DFT code, r²SCAN single point with Bader charges (8 atoms, 768 k-points, spin-polarised): 43 s on 16 vCPUs (AMD EPYC)."]}}